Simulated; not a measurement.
{"formula": "MnTaO4", "space_group": "P-1", "property": "effective masses", "method": {"name": "r²SCAN+U without spin–orbit coupling or phonons, as the bare bands' conductivity masses, averaged over each edge's carriers at 300 K", "program": "The DFT code and BoltzTraP2 26.3.1"}, "notes": ["A carrier's mass is the harmonic mean over directions.", "The distance to the next band is the least at one k-point, among the states within 0.1 eV of the edge.", "The moments are held in their order, which a real crystal may have lost at 300 K. Another order, even of nearly the same energy, can halve or double a heavy mass.", "Values are capped at 50 mₑ. A heavier mass is only rough, and the interpolation's noise can make it far too light.", "These masses can depend strongly on the U, and with the same U two codes differed by a quarter in one of our tests. Real carriers in such a crystal may hop as small polarons, which are left out.", "The remaining notes are on the crystal's structure and ground state.", "In our tests on oxides, the gap in r²SCAN with a U missed measured ones by 0.5 eV on average, and was about as often too wide as too narrow.", "r²SCAN+U can choose the wrong magnetic order, or give one to a crystal that really has none."], "caution": "Some of these results are doubtful; see the notes after them.", "values": {"electron_mass_mₑ": 2.5, "electron_masses_by_direction_mₑ": {"at 7° from [10−1]": 1.2, "at 22° from [1−11]": 2.8, "at 9° from [111]": "over 50"}, "electron_density_of_states_mass_mₑ": 4.5, "effective_density_of_conduction_states_at_300_K_per_cm3": 2.4e+20, "distance_to_the_next_conduction_band_of_its_spin_eV": 0.25, "hole_mass_mₑ": 3.3, "hole_masses_by_direction_mₑ": {"at 10° from [101]": 1.6, "at 20° from the normal to the ac plane": 4.4, "at 26° from [1−1−1]": 15}, "hole_density_of_states_mass_mₑ": 6.6, "effective_density_of_valence_states_at_300_K_per_cm3": 4.3e+20, "distance_to_the_next_valence_band_of_its_spin_eV": 0.15}, "structure": {"cell": {"a": 4.668, "b": 5.002, "c": 5.707, "alpha": 87.1, "beta": 85.89, "gamma": 88.27}, "sites": [["Mn", "2i", 0.0005, 0.2466, 0.3441], ["Ta", "2i", 0.4879, 0.2529, 0.8309], ["O", "2i", 0.2267, 0.9168, 0.388], ["O", "2i", 0.2323, 0.4354, 0.6327], ["O", "2i", 0.2748, 0.4205, 0.1206], ["O", "2i", 0.2801, 0.933, 0.8966]], "relaxed_in": "r²SCAN+U (U = 1.7 eV on Mn)", "starting_structure": "a calculated one from the Materials Project"}, "ground_state": {"method": "r²SCAN+U", "program": "dft", "energy_above_hull_meV_per_atom": 0, "magnetic_order": "antiferromagnetic"}, "notes_on_the_results": {"notes": ["Electrons: 1.24 mₑ at 7° from [10−1], 2.81 at 22° from [1−11] and 64 at 9° from [111], with a harmonic mean of 2.54. Their density-of-states mass, with all bands and valleys, is 4.55 mₑ. At the edge's own wavevector, the next band of its spin lies 0.27 eV higher. Among the states within 0.1 eV of the edge, that vertical distance falls to about 0.25 eV.", "The gap of these bands, 1.35 eV, is well under HSE06's, 2.75, but HSE06 can overstate the gaps of such compounds, so either may be the nearer.", "The magnetic cell is twice as large as the crystal's primitive cell. That folds the bands, so the next band can be the same one, brought from another wavevector."], "on_the_method": {"known_error": "We have no test on magnets or on bands as narrow as its holes', whose masses depend strongly on the functional and the U, and whose real carriers often hop as small polarons."}}, "run_times": {"this_property": ["r²SCAN+U single point with band energies, 6 runs (24 atoms, 144 k-points, spin-polarised): from 34 s (bands at 112 k-points) to 67 s (bands at 320 k-points) on 16 vCPUs, summing to 5.3 min.", "BoltzTraP2, band interpolation and Boltzmann transport (24 atoms, 8 bands, 653 irreducible k-points): 12 s on 4 vCPUs (AMD EPYC).", "Together these used 86 vCPU-minutes."]}}